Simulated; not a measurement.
{"property": "core-level binding energies and their shifts (XPS)", "surface": "aminated monoclinic HfO₂(001), with 3.8 bridging NH₂ and 3.8 bridging OH per nm²", "species": "HCOOH (formic acid), adsorbed whole. 1 of its O is bonded to 1 Hf of the surface. It donates 1 hydrogen bond and accepts 1 hydrogen bond.", "structure_from": "r²SCAN+rVV10 in our DFT code relaxed it, after a search with a learned potential. It's the lowest structure found in which the adsorbate stays whole, but the search also met a lower product of a reaction. In that functional it lies at -1.01 eV from the clean slab and the free adsorbate.", "series": ["Core levels after adsorption of HCOOH on monoclinic HfO₂(001), changing how the surface is ended"], "slab": "The slab was cut from the bulk crystal, with 4 trilayers, of which the lowest is held. NH₃ was split on it, at places that were sought with the learned potential PET-MAD and ranked in r²SCAN+rVV10. Its back has the same ending, which is held too. Here its cell has 26 H, 8 N, 66 O, 32 Hf and C in all, on 1.06 nm², which makes 0.95 of the added species per nm². The clean face is metastable, as a rearranged form of a slab of 128 atoms lies about 0.5 eV lower in r²SCAN+rVV10.", "definition": "A binding energy is the energy that takes one electron out of that atom's core shell, with the other electrons relaxed and the nuclei held, as in the main line of an X-ray photoelectron spectrum (XPS). It counts from the clean face's vacuum level, with the substrate's own lines held where they are on the clean face, as spectra are aligned in practice. A measured spectrum counts from the sample's Fermi level, and so lies several eV lower, so it's the distances between the lines here, the substrate's included, that compare with one. A shift is this line less the other, so that a positive one is a higher binding energy. Its initial-state part is the change in the depth of the shell's Kohn–Sham level without a hole, and its final-state part is the rest, which is negative where the hole is better screened. Satellites, multiplets and vibrations are left out.", "method": "Plane-wave PAW DFT in VASP 6.6.1, in r²SCAN, HSE06 and PBEsol, all on that one structure, with a cutoff of 450 eV, real-space projectors, Gaussian smearing of 0.05 eV, the Γ point, and the Coulomb kernel cut off across the vacuum. The PAW files are H, N_GW, O, Hf_sv_GW and C. Each energy is the difference of two self-consistent total energies, with and without the hole (ΔSCF). The hole is spherical and has no spin, and the rest of the core is frozen. The runs have no spin. The electron leaves the slab. Our own classical correction turns the thin slab, with a hole in every cell, into a thick solid with one hole. It treats the hole as a charge in a layered dielectric (after Komsa and Pasquarello, Phys. Rev. Lett. 110, 095505, 2013), whose permittivity is the slab's own answer to a field in r²SCAN. With a hole the bands' fillings are held, with few or no empty bands, so VASP's warnings of too few bands and of their order are expected. The energy is minimised until a step gains under 3 meV, or for at most 16 steps (twice, if those still gain over 30), in PBEsol from the ground state's orbitals, and then in each other functional from the last one's. That aims at the state which grows out of the ground state, though where the hole pulls an empty level down, electrons can drift into it. Charges are Bader's, from critic2, and count the hole's own. They're only a rough guide to a shift, since a hole makes its atom's basin swell, and the border between two atoms of one element moves easily. So a species' gain of Bader electrons overstates what the hole draws from the slab, most of all where its atom is bonded to the surface. A bond here is a distance within about 0.4 Å of the sum of two covalent radii.", "scale": "The calculation gives only differences, so each functional is made to match one measured line of each element, which no shift depends on: O 1s at 539.9 eV in H2O gas (as given by Ozaki et al., 2016); C 1s at 290.84 eV in CH4 gas (as given by Wang and Chong, 2025); Hf 4f7/2 at 14.2 eV from the Fermi level in hafnium (as given by the X-Ray Data Booklet), with HSE06 made to match r²SCAN on HfCl4 gas instead. ", "known_errors": "Our lab check was on OH, water and small molecules on oxides, half of them on TiO₂. r²SCAN missed 14 measured shifts between two lines of one element in one sample by 0.30 eV on average, or 11% of their mean size (HSE06 by 0.31 eV and PBEsol by 0.29 eV), and by 1.1 at most, and had the right sign in 14 of the 14 of 0.2 eV or more. It missed 4 distances between lines of unlike elements by 0.34 eV on average, or 0.16% (HSE06 by 0.26 eV and PBEsol by 0.53 eV), and by 0.5 at most. That met our own marks. It had no case like this one, with such a species on this sort of substrate, so these values' errors may be larger. A transition metal's own line in a compound is less sure: r²SCAN missed 6 measured shifts of Ti, Cr, Fe and Co between gases by 0.45 eV on average, or 18% (HSE06 by 0.30 eV). The scale of Hf is set in a metallic crystal, and carries over to other materials less well. On such scales r²SCAN's binding energies of gases were off from measurements by -0.1 to +0.1 eV for Sn, -1.2 to -0.3 eV for Ti, -1.1 to -0.3 eV for Cr, +0.3 to +0.4 eV for Fe and +0.2 to +0.9 eV for Co (at most 0.3%), and no other element was tested. A distance between such a line and another element's has that error too, and shifts between like compounds should be surer. On the molecules by which we chose the PAW files, r²SCAN's shifts differed on average from those of all-electron PySCF, whose whole core relaxes, by 0.03 eV for O (2%; 8 molecules; 0.05 eV in the final-state part alone), 0.05 eV for C (1%; 10 molecules; 0.03 eV in the final-state part alone) and 0.04 eV for Hf (2%; 3 molecules; 0.25 eV in the final-state part alone). In tests on a few insulators and semiconductors, a line moved by 0.03 eV on average and 0.16 at most with the holes twice as far apart, at the same coverage (21 holes, in PBEsol); by 0.03 eV on average and 0.10 at most with a thicker slab (9 holes, in PBEsol); by 0.01 eV on average and 0.08 at most with a finer k-mesh (15 holes, in PBEsol); by 0.03 eV on average and 0.13 at most with a cutoff of 600 eV and exact projectors (9 holes, in r²SCAN). Between our thin slabs of one compound, the distance of the substrate's own lines from each other varies by up to about 0.4 eV (0.7 in SrTiO₃). No shift of a surface species from a free molecule was checked against measurements, and such a one also has the error of the face's vacuum level. The lines are for this coverage, and include the field of the species in the other cells. In three PBEsol tests outside metals, a quarter of the coverage moved a line by 0.14 to 0.37 eV, or 14 to 27% of the species' change to the vacuum level. A line also depends on its structure: bonds 0.02 Å shorter moved one molecule's Hf 4f by 0.22 eV.", "substrate": {"about": "Its own lines are of a hole on one atom near the clean slab's middle, which is only 5 Å under its outermost atoms, moved by their initial-state shifts to the mean of that element's atoms there.", "binding_energy_eV": {"Hf 4f7/2": {"r²SCAN": 20.8, "HSE06": 20.77, "PBEsol": 20.41}, "O 1s": {"r²SCAN": 534.71, "HSE06": 534.7, "PBEsol": 534.81}}, "standard_deviation_of_those_atoms'_levels_in_r²SCAN_eV": {"Hf": 0.02, "O": 0.16}, "electronic_permittivity_in_the_slab's_middle_in_r²SCAN": 4.3, "change_of_the_vacuum_level_from_the_clean_face's_in_r²SCAN_eV": -0.3}, "lines": [{"line": "O 1s", "atom": "O1", "which_is": "O in HCOOH, bonded to C, and to Hf of the surface", "atoms_like_it_with_itself": 1, "bond_lengths_ang": {"C": [1.22], "surface Hf": [2.38]}, "hydrogen_bonds": ["accepted from N, 2.21 Å from the H"], "height_over_the_clean_face's_outermost_heavy_atom_ang": 0.9, "doubt": "Its energy was slow to settle, probably as electrons drifted into a level that the hole pulls down. So every functional's value may include some or all of that transfer, and a measured line may be split, or lie higher. ", "binding_energy_eV": {"r²SCAN": 537.77, "HSE06": 537.78, "PBEsol": 537.75}, "shifts": [{"from": "the substrate's own line", "eV": {"r²SCAN": 3.06, "HSE06": 3.09, "PBEsol": 2.94}, "initial-state_part_in_r²SCAN_eV": 1.68, "final-state_part_in_r²SCAN_eV": 1.38}, {"from": "free HCOOH's O bonded to C", "eV": {"r²SCAN": -1.11, "HSE06": -1.09, "PBEsol": -1.21}, "initial-state_part_in_r²SCAN_eV": 0.69, "final-state_part_in_r²SCAN_eV": -1.8}], "in_r²SCAN": {"bader_charge_without_and_with_the_hole_e": [-1.23, -0.71], "species'_gain_of_bader_electrons_with_the_hole": 0.17, "correction_for_the_hole's_images_already_included_eV": 3.36}}, {"line": "C 1s", "atom": "C2", "which_is": "C in HCOOH, bonded to H and 2 O", "atoms_like_it_with_itself": 1, "bond_lengths_ang": {"H": [1.09], "O": [1.22, 1.3]}, "height_over_the_clean_face's_outermost_heavy_atom_ang": 1.8, "rerun": "So r²SCAN and HSE06 were run again from r²SCAN's own ground state, which stops sooner, with less of that transfer, and those are the values here. Where a transfer is real, the first value may be the better one. PBEsol's correction for the images takes the new dipole too. At first r²SCAN gave 293.69 eV.", "doubt": "Its energy was slow to settle, probably as electrons drifted into a level that the hole pulls down. So every functional's value may include some or all of that transfer, and a measured line may be split, or lie higher. ", "binding_energy_eV": {"r²SCAN": 294.02, "HSE06": 294.38, "PBEsol": 293.69}, "shifts": [{"from": "free HCOOH's C bonded to H and 2 O", "eV": {"r²SCAN": -1.71, "HSE06": -1.53, "PBEsol": -1.9}, "initial-state_part_in_r²SCAN_eV": 0.54, "final-state_part_in_r²SCAN_eV": -2.25}], "in_r²SCAN": {"bader_charge_without_and_with_the_hole_e": [1.64, 0.54], "species'_gain_of_bader_electrons_with_the_hole": 0.48, "correction_for_the_hole's_images_already_included_eV": 3.32}}, {"line": "O 1s", "atom": "O3", "which_is": "O in HCOOH, bonded to H and C", "atoms_like_it_with_itself": 1, "bond_lengths_ang": {"H": [1.03], "C": [1.3]}, "hydrogen_bonds": ["donated to O, 1.57 Å from the H"], "height_over_the_clean_face's_outermost_heavy_atom_ang": 1.7, "binding_energy_eV": {"r²SCAN": 538.78, "HSE06": 538.82, "PBEsol": 538.68}, "shifts": [{"from": "the substrate's own line", "eV": {"r²SCAN": 4.07, "HSE06": 4.12, "PBEsol": 3.87}, "initial-state_part_in_r²SCAN_eV": 2.52, "final-state_part_in_r²SCAN_eV": 1.55}, {"from": "free HCOOH's O bonded to H and C", "eV": {"r²SCAN": -1.97, "HSE06": -1.93, "PBEsol": -2.08}, "initial-state_part_in_r²SCAN_eV": -0.08, "final-state_part_in_r²SCAN_eV": -1.89}], "in_r²SCAN": {"bader_charge_without_and_with_the_hole_e": [-1.23, -0.72], "species'_gain_of_bader_electrons_with_the_hole": 0.2, "correction_for_the_hole's_images_already_included_eV": 3.4}}, {"line": "Hf 4f7/2", "atom": "Hf4", "which_is": "surface Hf bonded to 5 O and N, and to O of the species", "atoms_like_it_with_itself": 1, "bond_lengths_ang": {"O": [1.98, 2.06, 2.1, 2.22, 2.24], "N": [2.22], "species O": [2.38]}, "height_over_the_clean_face's_outermost_heavy_atom_ang": -1.2, "binding_energy_eV": {"r²SCAN": 20.72, "HSE06": 20.69, "PBEsol": 20.34}, "shifts": [{"from": "the substrate's own line", "eV": {"r²SCAN": -0.08, "HSE06": -0.08, "PBEsol": -0.07}, "initial-state_part_in_r²SCAN_eV": -0.24, "final-state_part_in_r²SCAN_eV": 0.16}], "in_r²SCAN": {"bader_charge_without_and_with_the_hole_e": [2.61, 2.74], "correction_for_the_hole's_images_already_included_eV": 3.0}}], "agreement_of_the_functionals": {"shifts_whose_sign_they_agree_on": 5, "shifts_whose_sign_they_disagree_on": 0, "other_shifts_within_0.1_eV_of_zero_in_one_or_more": 1, "their_mean_span": "0.18 eV, or 9% of the shifts' mean size"}, "clean_face's_top_atoms'_binding_energies_in_r²SCAN_eV": ["Hf bonded to 5 O and N, 1.3 Å deep: 20.60", "O bonded to H and 2 Hf, 0.9 Å deep: 535.74", "Hf bonded to 6 O and N, 1.6 Å deep: 20.81", "O bonded to 2 Hf, 0.4 Å deep: 534.07", "O bonded to 3 Hf, 1.8 Å deep: 534.58", "O bonded to 4 Hf, 2.9 Å deep: 535.05"], "structure": {"about": "In Å, with z along the outward normal. The atoms with lines are numbered, and the rest of the species and the slab's nearest atoms follow.", "cell_ang": [[10.179, 0.0, 0.0], [0.0, 10.368, 0.0], [0.0, 0.0, 25.0]], "atoms": ["O1 0.00 0.00 0.00", "C2 0.54 -0.58 0.94", "O3 1.02 -1.78 0.89", "Hf4 -0.79 -0.87 -2.07", "H 0.98 -2.06 -0.09", "H 0.66 -0.09 1.91", "O 1.11 -1.95 -1.66", "H 1.75 -1.18 -1.52", "O -2.36 0.05 -1.30", "O 0.46 0.64 -2.70", "O -1.31 -2.37 -3.45", "H 3.14 -2.27 -0.02", "H -0.88 1.95 -0.54", "N -1.58 -2.52 -0.81", "O -1.81 0.15 -3.78", "H -0.98 -3.27 -0.47", "H -3.39 -1.14 -1.48", "N 3.60 -2.55 -0.88", "H -2.13 -2.22 -0.01", "O 2.85 0.02 -1.30", "Hf 2.28 -3.62 -2.44", "N -1.54 2.64 -0.87", "Hf -2.87 1.62 -2.45", "O -4.00 -1.89 -1.76", "Hf -2.83 -3.57 -2.43", "Hf -0.23 1.24 -4.69", "Hf -2.44 -1.38 -5.12", "H 4.30 -3.23 -0.62"]}, "run_times": ["the ground state of a slab in VASP, in PBEsol and then r²SCAN and then HSE06, with its answer to a field (133 atoms): 2,116 s on 16 vCPUs (Intel Xeon).", "a core hole of a slab in VASP, in PBEsol and then r²SCAN and then HSE06, 4 runs (133 atoms): 1,285 to 1,406 s each on 16 vCPUs (AMD EPYC, Intel Xeon).", "a core hole of a slab in VASP, in r²SCAN and then HSE06 (133 atoms): 1,438 s on 16 vCPUs (Intel Xeon)."]}